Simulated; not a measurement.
{"subject": "Si with O on 0.781% of the Si sites (3.9×10²⁰ cm⁻³)", "series": ["Dopants on 0.781% of the Si sites of Si (3.9×10²⁰ cm⁻³)", "O in Si"], "host": {"name": "Si", "space_group": "Fd-3m", "conventional_vectors_ang": {"a": [5.444, 0.0, 0.0], "b": [0.0, 5.444, 0.0], "c": [0.0, 0.0, 5.444]}, "about": "Its lattice was relaxed beforehand in our DFT code, with r²SCAN.", "conduction_edge_at": "0.83 of the way from Γ to X", "valence_edge_at": "Γ"}, "cell": {"about": "One neutral dopant in a periodic cell with the undoped lattice, so the dopants form an ordered array, all of them substitutional, with no pairs, clusters or compensating defects. It doesn't show whether so much can be dissolved, or how much of it would be active in a real sample. In particular, one neutral dopant can't form a negative DX centre by taking another's electron.", "formula": "Si127O", "nearest_dopants_apart_ang": 15.4, "vectors_ang": [[0.0, 10.889, 10.889], [10.889, 0.0, 10.889], [10.889, 10.889, 0.0]]}, "structure": {"method": "r²SCAN in VASP 6.6.1 (our patched build), on a k-mesh of 3×3×3, through Γ, with our own optimiser. PBEsol first relaxed 6 starts with no symmetry in a cell of 64 atoms: the dopant on its site, with its neighbours moved out or in, with a bond broken in either of two ways, and shaken. r²SCAN then relaxed the lowest few there, each with the symmetry that it nearly had, and the best once more with no symmetry and a bond stretched. The lowest, and up to three others that might be lower at this concentration, were then relaxed in this cell. A form with less symmetry is taken only if it's lower by about 0.03 eV. In r²SCAN, a dopant whose valence differs from the replaced atom's began with a moment, and unless one is given lost it, or was lower without it. A hybrid's own relaxation, which wasn't run, might trap a carrier that this leaves free.", "known_error": "The search can miss a lower form for a dopant with two or more spare electrons. ", "site": "Si site, beside 4 Si", "point_group": "mm2", "keeps_the_site's_symmetry": false, "dopant's_move_ang": 1.06, "bonds_ang": ["Si 1.692", "Si 1.692", "Si 3.055", "Si 3.055"], "the_replaced_atom's_bonds_ang": ["Si 2.357", "Si 2.357", "Si 2.357", "Si 2.357"], "atoms_near_the_dopant_ang": ["O 0.000 0.000 0.000", "Si -0.458 1.152 1.152", "Si -0.458 -1.152 -1.152", "Si 2.526 -1.215 1.215", "Si 2.526 1.215 -1.215", "Si -1.729 -2.726 0.033", "Si -1.729 0.033 -2.726", "Si -1.729 -0.033 2.726", "Si -1.729 2.726 -0.033", "Si -3.108 1.391 -1.391", "Si -3.109 -1.391 1.391", "Si 1.015 2.559 2.559", "Si 1.015 -2.559 -2.559", "Si 1.098 -2.603 2.603", "Si 1.098 2.603 -2.603"], "other_forms": [{"energy_over_it_eV": 0.45, "site": "Si site, beside 4 Si", "point_group": "3m", "keeps_the_site's_symmetry": false, "dopant's_move_ang": 0.73, "bonds_ang": ["Si 1.924", "Si 1.924", "Si 1.924", "Si 3.087"]}]}, "lattice_strain": {"method": "r²SCAN in VASP 6.6.1 (our patched build): the doped cell's stress, less the undoped cell's and corrected for the plane waves' cutoff and the forces left on its atoms, over the host's stiffness. This is the strain that would free the cell, to first order, averaged over the dopant's orientations. It includes the free carriers' own effect. The bands below are at the undoped lattice, and the gap's further change is the undoped host's under this strain, in r²SCAN.", "known_error": "Against measured lattices, for 17 dopants in Si, Ge, diamond, GaAs, GaSb and two oxides, the median error in the strain over the dopants' density was 0.25 Å³, or 9%, with every sign right, which passed our check. In those oxides, Nb's in SrTiO₃ was 1% too large, and Sn's in In₂O₃ 37% too small. It has no layered host.", "mean_linear_strain_percent": -0.146, "linear_strain_over_the_dopants'_density_ang3": -3.77, "gap's_further_change_eV": -0.007}, "bands": {"method": "Each method is a self-consistent run in VASP 6.6.1 (our patched build) on the structure above, with a Gaussian smearing of 0.08 eV and no spin–orbit coupling. Our own script unfolds its orbitals by projecting them on the host's Bloch states. A doped cell's band edge is where most of the weight of the host's edge state has gone, so the dopant's own states may lie in the gap beyond it. Where the dopant splits degenerate states, an edge or valley is the mean of those that fold onto one k-point of the cell. Changes are from the same cell with no dopant, and an edge's own shift is against the mean potential at the cores of the host's atoms beyond the dopant's neighbours. A share on an atom is that of the weight within all the atoms' spheres. Carriers count as free where over half of their orbital (or 35%, if that gives a whole number of them) lies on the host's few states nearest the edge, or nearly all on its nearest dozen, and the edge itself holds some. Two filled orbitals that share one such state evenly count as one. The plane waves reach 430 eV, with the PAW files O_GW and Si_GW. The array folds host states near the conduction edge onto each other, and the dopant's self-consistent potential mixes them. The scattering potential is the root-mean-square matrix element between those that first become nearly level, about 0.04 eV from the edge and 0.58 Å⁻¹ apart, times the cell's volume. Where a second band is nearly level at the same wavevector, the mean includes the element with it too, which may be zero by symmetry. In the Born approximation the rate of scattering between them goes as its square. It isn't a mobility, and says nothing of scattering between other states. It's left out where the dopant mixes them strongly with further levels. Levels are from the doped cell's valence edge, and their ranges are over the k-points that were run. The dopant's own are the states with over a quarter of their weight on it, within the energies that were looked at.", "known_error": "Which of a dopant's carriers are bound, and its own levels, weren't checked against measurements, and one dopant in a cell can't be a mixture of charge states. Mo on 6.25% of In₂O₃'s In sites has no free electrons here in HSE06, though measured Mo-doped films have 2 to 5×10²⁰ cm⁻³. In our tests on F in ZnO and Al in Si, a cutoff of 620 eV with finer grids moved the meta-GGAs' change of gap, Fermi level and mass by at most 1%. For Al in 54 atoms of Si, a finer k-mesh moved HSE06's by 3%, 1% and under 1%. The array's shape matters. For 147 dopants in two shapes of cell, scaled to one concentration, r²SCAN's change of gap differed by a median of 0.012 eV (28% of it), and for one in ten by over 0.04 eV, or more than its own size. ", "r²SCAN, a meta-GGA": {"k_mesh": "3×3×3, through Γ", "spin": "It was run without spin.", "outcome": "It gives no free carriers.", "undoped_gap_eV": 0.779, "conduction_edge": {"shift_eV": 0.006, "weight_kept_percent": 93, "on_the_dopant_percent": 0.6}, "valence_edge": {"shift_eV": -0.039, "weight_kept_percent": 89, "on_the_dopant_percent": 0.6, "split_between": [{"shift_eV": -0.067, "weight_percent": 58}, {"shift_eV": 0.013, "weight_percent": 32}]}, "gap_between_the_cell's_filled_and_empty_bands_at_the_k_points_run_eV": 0.463, "conduction_band_at_the_level_that_one_electron_for_each_dopant_would_reach": {"slope_over_the_undoped_band's": 0.97, "at_each_pair_of_k_points": [0.99, 0.97, 0.97, 0.97], "with_only_the_seven_nearest_put_down_to_the_array": 0.97, "with_the_array's_own_slowing": 0.94, "weight_kept_percent": 92, "on_the_dopant_percent": 0.6, "mostly_in_its_shell": "p", "on_the_replaced_atom_when_undoped_percent": 0.8}, "scattering_potential_for_electrons_eV_ang3": 70.0, "impurity_bands_in_the_gap": [{"mean_eV": 0.63, "range_eV": [0.51, 0.83], "filled_percent": 0, "on_the_dopant_percent": 2, "on_its_neighbours_percent": 43, "can_hold_electrons": 2}], "energies_looked_at_eV": [-1.0, 2.8], "notes": ["The cell's own gap is narrower than that between these edges, since other states lie between them."]}, "TASK, a meta-GGA made for band gaps": {"k_mesh": "3×3×3, through Γ", "spin": "It was run without spin.", "outcome": "It gives no free carriers.", "undoped_gap_eV": 1.024, "conduction_edge": {"shift_eV": 0.003, "weight_kept_percent": 93, "on_the_dopant_percent": 0.6}, "valence_edge": {"shift_eV": -0.042, "weight_kept_percent": 90, "on_the_dopant_percent": 0.6, "split_between": [{"shift_eV": -0.076, "weight_percent": 58}, {"shift_eV": 0.018, "weight_percent": 32}]}, "gap_between_the_cell's_filled_and_empty_bands_at_the_k_points_run_eV": 0.559, "conduction_band_at_the_level_that_one_electron_for_each_dopant_would_reach": {"slope_over_the_undoped_band's": 0.98, "at_each_pair_of_k_points": [0.99, 0.97, 0.98, 0.97], "with_only_the_seven_nearest_put_down_to_the_array": 0.97, "with_the_array's_own_slowing": 0.94, "weight_kept_percent": 92, "on_the_dopant_percent": 0.5, "on_the_replaced_atom_when_undoped_percent": 0.8}, "scattering_potential_for_electrons_eV_ang3": 67.0, "impurity_bands_in_the_gap": [{"mean_eV": 0.73, "range_eV": [0.62, 0.94], "filled_percent": 0, "on_the_dopant_percent": 2, "on_its_neighbours_percent": 48, "can_hold_electrons": 2}], "energies_looked_at_eV": [-1.1, 3.1], "notes": ["The cell's own gap is narrower than that between these edges, since other states lie between them."]}, "LAK, a meta-GGA made for gaps and bonding": {"k_mesh": "3×3×3, through Γ", "spin": "It was run without spin.", "outcome": "It gives no free carriers.", "undoped_gap_eV": 1.136, "conduction_edge": {"shift_eV": -0.002, "weight_kept_percent": 90, "on_the_dopant_percent": 0.8}, "valence_edge": {"shift_eV": -0.033, "weight_kept_percent": 91, "on_the_dopant_percent": 0.6, "split_between": [{"shift_eV": -0.061, "weight_percent": 59}, {"shift_eV": 0.02, "weight_percent": 32}]}, "gap_between_the_cell's_filled_and_empty_bands_at_the_k_points_run_eV": 0.649, "conduction_band_at_the_level_that_one_electron_for_each_dopant_would_reach": {"slope_over_the_undoped_band's": 0.97, "at_each_pair_of_k_points": [0.99, 0.97, 0.98, 0.97], "with_only_the_seven_nearest_put_down_to_the_array": 0.97, "with_the_array's_own_slowing": 0.94, "weight_kept_percent": 92, "on_the_dopant_percent": 0.5, "mostly_in_its_shell": "p", "on_the_replaced_atom_when_undoped_percent": 0.8}, "scattering_potential_for_electrons_eV_ang3": 76.0, "impurity_bands_in_the_gap": [{"mean_eV": 0.8, "range_eV": [0.7, 0.99], "filled_percent": 0, "on_the_dopant_percent": 2, "on_its_neighbours_percent": 50, "can_hold_electrons": 2}], "energies_looked_at_eV": [-1.0, 3.1], "notes": ["The cell's own gap is narrower than that between these edges, since other states lie between them."]}, "no_result": {"HSE06": "It wasn't run in this cell."}}, "run_times": ["PBEsol relaxation of a doped cell in VASP, 6 runs (64 atoms): 235 to 531 s each on 8 vCPUs (AMD EPYC, Intel Xeon).", "r²SCAN relaxation of a doped cell in VASP, 5 runs (64 to 128 atoms): 767 to 6,009 s each on 32 vCPUs (AMD EPYC, Intel Xeon).", "r²SCAN relaxation of a doped cell in VASP, 2 runs (64 atoms): 432 to 908 s each on 16 vCPUs (AMD EPYC, Intel Xeon).", "r²SCAN bands of the doped cell in VASP (128 atoms): 3,316 s on 32 vCPUs (AMD EPYC).", "r²SCAN bands of the undoped cell in VASP (128 atoms): 1,404 s on 32 vCPUs (AMD EPYC).", "TASK bands of the doped cell in VASP (128 atoms): 2,373 s on 32 vCPUs (AMD EPYC).", "TASK bands of the undoped cell in VASP (128 atoms): 1,558 s on 32 vCPUs (AMD EPYC).", "LAK bands of the doped cell in VASP (128 atoms): 2,555 s on 32 vCPUs (AMD EPYC).", "LAK bands of the undoped cell in VASP (128 atoms): 1,332 s on 32 vCPUs (Intel Xeon).", "r²SCAN stress of the doped cell in VASP (128 atoms): 4,278 s on 32 vCPUs (Intel Xeon).", "r²SCAN stress of the undoped cell in VASP (128 atoms): 1,191 s on 32 vCPUs (AMD EPYC)."]}